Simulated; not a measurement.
{"formula": "C5H13N3O5", "space_group": "P2_1", "property": "effective masses", "method": {"name": "r²SCAN+rVV10 without spin–orbit coupling or phonons, as the bare bands' conductivity masses, averaged over each edge's carriers at 300 K", "program": "The DFT code and BoltzTraP2 26.3.1"}, "notes": ["A carrier's mass is the harmonic mean over directions.", "The distance to the next band is the least at one k-point, among the states within 0.1 eV of the edge.", "A density-of-states mass gives the effective density of states at 300 K, and can lie under the conductivity mass where a band isn't parabolic.", "Values are capped at 50 mₑ. A heavier mass is only rough, and the interpolation's noise can make it far too light.", "Coordinates of k are in the reciprocal axes of the conventional cell.", "The remaining notes are on the crystal's structure and ground state.", "In a crystal of molecules, the gap in r²SCAN+rVV10 was typically 35 to 45% narrower than by G₀W₀ in our tests."], "caution": "Some of these results are doubtful; see the notes after them.", "values": {"electron_mass_mₑ": 8.4, "electron_masses_by_direction_mₑ": {"along a": 4.0, "along b": 9.7, "normal to the ab plane": "over 50"}, "electron_density_of_states_mass_mₑ": 7.5, "effective_density_of_conduction_states_at_300_K_per_cm3": 5.2e+20, "conduction_bottom_at": "Γ", "distance_to_the_next_conduction_band_eV": 0.0, "hole_mass_mₑ": 46, "hole_masses_by_direction_mₑ": {"along a": 29, "along b": 38, "normal to the ab plane": "over 50"}, "hole_density_of_states_mass_mₑ": 17, "effective_density_of_valence_states_at_300_K_per_cm3": 1.7e+21, "valence_top_at": "zone-boundary point k = (0.5, 0, 0)", "distance_to_the_next_valence_band_eV": 0.0}, "structure": {"cell": {"a": 5.126, "b": 7.68, "c": 10.928, "beta": 99.82}, "sites": [["C", "2a", 0.0209, 0, 0.2566], ["C", "2a", 0.0637, 0.2208, 0.4937], ["C", "2a", 0.1396, 0.836, 0.2118], ["C", "2a", 0.145, 0.2835, 0.372], ["C", "2a", 0.2399, 0.1284, 0.304], ["H", "2a", -0.022, 0.3482, 0.3143], ["H", "2a", -0.0055, 0.0872, 0.8493], ["H", "2a", 0.0894, 0.4666, 0.6694], ["H", "2a", 0.1199, 0.5586, 0.8189], ["H", "2a", 0.1419, 0.1719, 0.7347], ["H", "2a", 0.2197, 0.859, 0.1272], ["H", "2a", 0.2222, 0.2417, 0.8819], ["H", "2a", 0.296, 0.7854, 0.2834], ["H", "2a", 0.33, 0.1753, 0.2266], ["H", "2a", 0.3105, 0.5224, 0.4425], ["H", "2a", 0.3973, 0.0633, 0.3679], ["H", "2a", 0.4232, 0.4493, 0.3166], ["H", "2a", 0.4702, 0.8517, 0.5489], ["O", "2a", 0.1314, 0.4105, 0.0658], ["O", "2a", 0.1814, 0.7049, 0.5058], ["O", "2a", 0.2463, 0.1835, 0.5811], ["O", "2a", 0.4797, 0.9746, 0.8303], ["O", "2a", 0.4856, 0.3234, 0.0002], ["N", "2a", 0.0668, 0.1996, 0.8149], ["N", "2a", 0.3661, 0.4107, 0.399], ["N", "2a", 0.379, 0.4034, 0.0779]], "relaxed_in": "r²SCAN+rVV10", "starting_structure": "a measured one from the Crystallography Open Database"}, "ground_state": {"method": "r²SCAN+rVV10", "program": "dft", "energy_above_hull_meV_per_atom": 259, "magnetic_order": "none"}, "notes_on_the_results": {"notes": ["Electrons, whose edge lies at Γ: 3.96 mₑ along a, 9.66 along b and 870 normal to the ab plane, with a harmonic mean of 8.39. Their density-of-states mass, with all bands and valleys, is 7.51 mₑ. At the edge's own wavevector, the next band lies 0.14 eV higher. Among the states within 0.1 eV of the edge, that vertical distance falls to zero.", "Holes, whose edge lies at the zone-boundary point k = (0.5, 0, 0): 28.7 mₑ along a, 37.7 along b and 250 normal to the ab plane, with a harmonic mean of 45.9. Their density-of-states mass, with all bands and valleys, is 16.8 mₑ. At the edge's own wavevector, the next band lies 0.06 eV lower. Among the states within 0.1 eV of the edge, that vertical distance falls to zero.", "HSE06 puts the conduction bottom at zone-boundary point k = (0, 0, 0.5), so the electrons' masses may differ from these.", "HSE06 puts the valence top at zone-boundary point k = (0, 0, 0.5), so the holes' masses may differ from these."], "on_the_method": {"known_error": "We have no test on crystals of molecules or on bands as narrow as its electrons' and holes', whose masses depend strongly on the functional, and whose real carriers often hop as small polarons."}}, "run_times": {"this_property": ["r²SCAN+rVV10 single point with band energies, 5 runs (52 atoms, 30 k-points): from 10 s (bands at 1 k-point) to 84 s (bands at 320 k-points) on 16 vCPUs (AMD EPYC), summing to 3.5 min.", "BoltzTraP2, band interpolation and Boltzmann transport (52 atoms, 8 bands, 137 irreducible k-points): 4 s on 4 vCPUs (AMD EPYC).", "Together these used 57 vCPU-minutes."]}}